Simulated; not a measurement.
{"material": "amorphous C₆₄H₂₆B₁₀ at 2.076 g/cm³", "nominal_atomic_percent": {"B": 10.0, "C": 64.0, "H": 26.0}, "how_its_cells_were_made": "Learned potentials (NEPs) cooled 6 melts of about 122 atoms (starting temperature 4000 K) at 8.8 to 140 K/ps, at the stated density. Of several coolings of each, the amorphous one of lowest energy was annealed by the learned potential PET-MAD. The amorphous ones were 6 from NEP89. VASP, in r²SCAN+rVV10 without spin, then relaxed each glass's atoms at 0 K. Springs hindered gas molecules from forming while it was hot. The density is an input. So fast a quench leaves far more dangling bonds than a real film has, and the composition may really crystallise or unmix.", "cell": "Number 2 of 6. One cell's values scatter about the glass's.", "atoms_in_the_cell": {"B": 12, "C": 79, "H": 32}, "structure": {"method": "A learned potential's quench, last relaxed in r²SCAN+rVV10 by our DFT code.", "cubic_cell_side_angstrom": 9.614, "positions_angstrom": {"B": [[9.0, 1.62, 0.03], [8.27, 0.15, 4.46], [0.13, 3.31, 1.82], [2.04, 1.25, 8.72], [4.14, 7.78, 0.1], [5.61, 0.52, 3.84], [7.15, 4.05, 4.32], [8.68, 5.38, 7.9], [5.4, 0.46, 1.26], [5.39, 4.07, 9.09], [2.07, 7.68, 5.4], [5.72, 5.49, 1.77]], "C": [[0.65, 8.13, 4.95], [8.36, 5.49, 1.65], [3.44, 8.35, 4.95], [8.74, 6.49, 0.74], [6.38, 1.86, 3.41], [2.27, 6.21, 5.83], [4.02, 8.85, 8.51], [5.48, 2.1, 1.26], [7.78, 8.45, 5.18], [1.44, 3.93, 2.67], [4.19, 7.2, 3.96], [7.73, 2.36, 9.15], [5.03, 4.34, 7.6], [8.2, 5.14, 4.2], [4.72, 8.53, 7.21], [5.25, 2.64, 0.01], [9.17, 5.14, 6.45], [1.86, 5.01, 1.65], [0.24, 7.59, 8.51], [9.19, 9.5, 3.16], [5.75, 2.83, 2.46], [2.85, 0.09, 8.0], [6.54, 8.49, 5.78], [7.79, 3.34, 0.39], [5.63, 0.06, 5.37], [4.97, 0.2, 9.28], [0.36, 3.94, 6.32], [2.96, 7.17, 0.97], [5.57, 4.56, 4.26], [2.61, 2.13, 3.92], [5.66, 4.22, 2.78], [1.44, 4.52, 4.05], [8.97, 7.82, 1.14], [4.81, 5.97, 5.97], [3.02, 5.94, 1.98], [4.92, 9.36, 2.64], [2.19, 5.68, 4.37], [5.87, 7.86, 6.93], [5.93, 6.56, 9.22], [0.67, 9.2, 4.12], [5.83, 5.44, 6.92], [8.75, 5.85, 5.29], [5.32, 1.54, 8.59], [8.86, 8.21, 2.49], [8.88, 7.37, 4.88], [5.64, 7.08, 1.93], [8.18, 1.63, 4.95], [1.96, 2.45, 5.14], [0.46, 2.21, 0.85], [6.3, 6.66, 7.75], [5.01, 7.87, 2.85], [8.46, 4.06, 1.34], [3.06, 6.31, 3.43], [3.62, 4.9, 7.52], [8.34, 5.9, 3.01], [1.12, 3.62, 5.15], [3.44, 0.86, 6.72], [4.24, 9.29, 5.99], [7.32, 9.59, 8.82], [6.22, 9.15, 0.19], [9.34, 6.23, 9.0], [1.77, 1.75, 0.56], [7.31, 2.5, 4.39], [3.51, 5.83, 6.54], [5.03, 5.99, 4.62], [5.77, 7.7, 0.51], [5.74, 5.32, 0.24], [4.74, 3.51, 5.16], [1.5, 2.09, 7.49], [8.81, 0.17, 9.11], [9.61, 8.61, 0.03], [2.34, 2.7, 2.72], [4.4, 1.97, 7.38], [0.62, 3.16, 7.48], [2.69, 1.99, 1.54], [6.87, 1.4, 8.37], [2.21, 1.73, 6.31], [8.66, 7.2, 3.38], [5.13, 3.13, 6.62]], "H": [[7.25, 8.94, 7.96], [3.92, 5.36, 1.75], [5.98, 0.9, 5.96], [7.82, 4.61, 8.16], [2.06, 4.54, 0.69], [2.56, 8.04, 1.52], [3.63, 2.51, 7.92], [2.06, 9.07, 7.56], [3.86, 0.02, 2.73], [7.09, 1.33, 2.72], [6.2, 2.89, 6.58], [2.14, 6.93, 0.28], [7.41, 6.68, 7.75], [3.18, 9.04, 4.16], [1.51, 0.27, 4.11], [3.64, 1.5, 1.5], [2.76, 4.42, 7.98], [1.29, 7.53, 8.23], [0.16, 3.45, 8.41], [1.0, 5.66, 1.54], [3.72, 3.89, 5.15], [7.15, 1.51, 7.31], [1.43, 5.83, 6.39], [4.71, 2.59, 4.6], [9.41, 0.74, 2.53], [0.6, 5.57, 9.17], [0.94, 9.01, 0.4], [3.25, 1.26, 3.93], [9.31, 7.91, 7.61], [6.68, 5.03, 6.39], [8.89, 1.96, 5.7], [9.23, 0.34, 8.09]]}}, "density": {"method": "It's an input.", "g_per_cm3": 2.08}, "pressure": {"method": "The static pressure at that density, in r²SCAN+rVV10 by our DFT code.", "known_error": "It was within 1.5 GPa of VASP's in 19 films. It depends on the quench, and isn't a prediction of a deposited film's stress.", "gpa": 0.6}, "thermal_conductivity": {"method": "Calculated by the harmonic theory of Allen and Feldman, in r²SCAN+rVV10 without spin, by our plane-wave PAW DFT code. That relaxed the cell's atoms again at its volume, to 0.003 eV/Å, and found its force constants by perturbation theory, at 500 eV and the k-point (¼, ¼, ¼). They were interpolated to 4×4×4 wavevectors. The long-ranged forces of the Born charges are left out in this cell, where the filled and empty levels at that k-point, which may be a defect's, lie within 0.5 eV, and the levels there are smeared by 0.05 eV. A mode's diffusivity sums its couplings to the others by the heat flux, and we gave that sum's delta function a Gaussian's standard deviation of 2.5 meV, which is four spacings of the lower half of the modes. The modes have Bose–Einstein statistics, and the structure is frozen at every temperature. Anharmonicity, the long free paths of sound waves, any electrons' heat and a film's interfaces are left out.", "known_error": "It failed its check, and can read far too low. For 17 films of silicon nitride, silicon and carbon at room temperature, it gave a median 0.7 of the measured value, and 0.4 to 1.0 for eight in ten. It told them apart no better than one constant does. Hydrogenated silicon came out at a third of the measured value, and a bulk diamond-like carbon at under a tenth. Three carbon films read 0.8 to 1.5 at room temperature, and 0.4 to 0.9 at 100 K.", "cautions": ["Some of these results are doubtful; see the notes after them."], "at_300_k_w_per_m_k": 1.31, "along_x_y_and_z_at_300_k_w_per_m_k": [0.809, 1.55, 1.57], "by_temperature_w_per_m_k": {"100 K": 0.373, "150 K": 0.645, "200 K": 0.902, "250 K": 1.12, "300 K": 1.31, "400 K": 1.58, "500 K": 1.76, "600 K": 1.88}, "notes_on_the_results": {"cautions": ["In this cell, halving or doubling the Gaussian changes the value at 100 K by 21%."]}}, "run_times": ["r²SCAN+rVV10 relaxation, perturbation theory and Allen–Feldman sums in our DFT code (123 atoms): 444 s on 16 vCPUs (AMD EPYC)."]}